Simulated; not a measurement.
{"formula": "KC4O3SF9", "space_group": "P-1", "property": "band gap", "method": {"name": "HSE06, without phonons or spin–orbit coupling, but for the values that name the coupling", "program": "dft"}, "notes": ["Coordinates of k are in the reciprocal axes of the conventional cell."], "values": {"band_gap_eV": 7.59, "gap_type": "direct", "valence_top_at": "zone-boundary point k = (0.5, 0, 0)", "conduction_bottom_at": "zone-boundary point k = (0.5, 0, 0)", "least_direct_gap_eV": 7.59, "band_gap_with_spin_orbit_eV": 7.59}, "structure": {"cell": {"a": 4.98, "b": 5.441, "c": 16.671, "alpha": 83.07, "beta": 86.18, "gamma": 87.32}, "sites": [["K", "2i", 0.0261, 0.2513, 0.0834], ["C", "2i", 0.32, 0.798, 0.4253], ["C", "2i", 0.3138, 0.6392, 0.354], ["C", "2i", 0.3846, 0.7843, 0.2694], ["C", "2i", 0.4774, 0.614, 0.2039], ["O", "2i", 0.1906, 0.7551, 0.0789], ["O", "2i", 0.3406, 0.3848, 0.9454], ["O", "2i", 0.4481, 0.9809, 0.8974], ["S", "2i", 0.4702, 0.7685, 0.0979], ["F", "2i", 0.0649, 0.5532, 0.3549], ["F", "2i", 0.1737, 0.0082, 0.4101], ["F", "2i", 0.1621, 0.9184, 0.2457], ["F", "2i", 0.2162, 0.6704, 0.4924], ["F", "2i", 0.2691, 0.4729, 0.7833], ["F", "2i", 0.3151, 0.4181, 0.2119], ["F", "2i", 0.4182, 0.0602, 0.7238], ["F", "2i", 0.4279, 0.1491, 0.563], ["F", "2i", 0.5089, 0.5535, 0.6325]], "relaxed_in": "r²SCAN+rVV10", "starting_structure": "a measured one from the Crystallography Open Database"}, "ground_state": {"method": "r²SCAN+rVV10", "program": "dft", "energy_above_hull_meV_per_atom": 148, "band_gap_eV": 6.28, "magnetic_order": "none"}, "notes_on_the_results": {"notes": ["Spin–orbit coupling doesn't change the gap in r²SCAN on this structure, and so is taken not to change HSE06's.", "The remaining notes are on the crystal's structure and ground state.", "Its volume ends 6% smaller than in the measured structure from which it began. The calculation leaves out thermal and zero-point expansion."], "on_the_method": {"known_error": "In our tests on 19 crystals other than halides to which it gave over 6 eV, HSE06 missed the measured gap, mostly an edge of absorption, by 0.65 eV on average, and was usually too narrow."}}, "run_times": {"this_property": ["HSE06 single point with band energies (36 atoms, 12 k-points, bands at 8 k-points): 47 s on 16 vCPUs (AMD EPYC).", "r²SCAN single point, 2 runs (36 atoms): 10 s (24 k-points) and 23 s (98 k-points) on 16 vCPUs (AMD EPYC).", "r²SCAN single point with band energies, 3 runs (36 atoms, 24 k-points): from 10 s (bands at 15 k-points) to 25 s (bands at 68 k-points) on 16 vCPUs (AMD EPYC), summing to 58 s.", "r²SCAN+SOC single point with band energies (36 atoms, 24 k-points, with a search for the band edges over many further k-points): 34 s on 16 vCPUs (AMD EPYC).", "Together these used 46 vCPU-minutes.", "Of these, the runs added for a study of the band edges with spin–orbit coupling (methods run: r²SCAN, r²SCAN+SOC) used 33 vCPU-minutes.", "A calculation may also rest on runs that weren't added for it."]}}